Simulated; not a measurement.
{"formula": "K4Cu4OCl10", "space_group": "C2/c", "property": "altermagnetism and spin splitting", "method": {"name": "r²SCAN+U (U = 3 eV on Cu)", "program": "dft", "known_error": "Its classing of a given order agreed with a second analysis for all 137 antiferromagnets in our tests, so it is as sure as the calculated order and structure."}, "notes": ["These values belong to the calculated collinear order, which may well not be the real one, and another order would have others.", "The remaining notes are on the crystal's structure and ground state.", "In our tests on five chlorides and bromides, the gap in r²SCAN with a U was up to 1.5 eV too narrow.", "r²SCAN+U can choose the wrong magnetic order, or give one to a crystal that really has none."], "caution": "Some of these results are doubtful; see the notes after them.", "values": {"is_altermagnet": false, "largest_spin_moment_within_a_sphere_μB": 0.63, "best_other_order_less_best_altermagnet_meV_per_magnetic_atom": -0.1}, "structure": {"cell": {"a": 14.686, "b": 14.936, "c": 8.907, "beta": 104.22}, "sites": [["K", "8f", 0.1276, 0.0756, 0.1303], ["K", "8f", 0.1577, 0.3731, 0.3774], ["Cu", "8f", 0.062, 0.2082, 0.6303], ["Cu", "8f", 0.0941, 0.3572, 0.8835], ["O", "4e", 0, 0.7171, 0.25], ["Cl", "4e", 0, 0.5215, 0.25], ["Cl", "4e", 0, 0.9148, 0.25], ["Cl", "8f", 0.0503, 0.276, 0.0841], ["Cl", "8f", 0.1223, 0.1171, 0.4784], ["Cl", "8f", 0.1966, 0.2948, 0.728], ["Cl", "8f", 0.2063, 0.4391, 0.0425]], "relaxed_in": "r²SCAN+U (U = 3 eV on Cu)", "starting_structure": "a measured one from the Crystallography Open Database"}, "ground_state": {"method": "r²SCAN+U", "program": "dft", "energy_above_hull_meV_per_atom": 0, "magnetic_order": "antiferromagnetic"}, "notes_on_the_results": {"notes": ["In the calculated order, spins are opposed in all of the Cu1–Cu1 pairs at 3.13 Å and in all of the Cu2–Cu2 pairs at 3.17 Å. An element's sites are numbered as they come in the structure. The real crystal's pattern can be another.", "It isn't an altermagnet, since an inversion takes one spin's atoms to the other's, which makes the two spins' bands the same at every k-point. Of the orders that were searched, the best altermagnet lies within 0.5 meV per Cu of it, which is too close to rank. That compares the best order of each sort on the structure and k-points of the search's rougher runs, and so leaves out what each gains by relaxing. The two oppose about the same shares of the near pairs of spins, so a list of orders by those shares may show them as one."]}}